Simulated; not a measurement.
{"formula": "HfNb3Zn8", "space_group": "P3m1", "property": "magnetic ground state among collinear orders", "method": {"name": "r²SCAN", "program": "dft", "known_error": "On metals with no moment on V to Ni or in an f shell in our tests, it told rightly whether a magnet has a net moment or is an antiferromagnet in 4 of 7, gave moments to 7 of 18 that have no magnetic order, and made weak magnets' moments several times too large. Its competing phases and elements may have used any of our builds. Put on one zero, their energies agreed within 0.13 meV per atom in nine of ten, but about one magnetic run in fifty ended in another state."}, "notes": ["The moments are spins alone, and a site's is that within a sphere whose radius is about 0.4 of its atom's shortest bond.", "A label such as Nb1 counts that element's sites, in the structure's order.", "The values with spin–orbit coupling rest on a further run, with no atom moved and the spins started along c. All the others leave it out.", "r²SCAN can give a metal moments that are too large, or that the real one lacks, and can choose the wrong order."], "caution": "Some of these results are doubtful; see the notes after them.", "values": {"magnetic_order": "antiferromagnetic", "kind_of_order_is_decided_in_this_method": true, "net_moment_μB_per_formula_unit": 0.0, "site_moments_μB": {"Hf": [0.35, -0.35], "Nb1": [0.27, -0.27], "Nb2": [0.13, -0.13], "Nb3": [0.66, -0.66]}, "with_spin_orbit": {"sizes_of_spin_moments_μB": {"Hf": 0.35, "Nb": {"from": 0.12, "to": 0.66}}}, "without_it_on_the_same_k_points": {"sizes_of_spin_moments_μB": {"Hf": 0.36, "Nb": {"from": 0.12, "to": 0.67}}}, "list_of_orders": [{"order": "the ground state's order (spins opposed in none of the Hf–Nb3 pairs at 3.15 Å, all of the Nb1–Nb3 pairs at 4.94 Å and none of the Hf–Hf pairs at 5.07 Å)", "energy_meV_per_magnetic_atom": -9.4}, {"order": "spins opposed in 1/3 of the Hf–Nb3 pairs at 3.15 Å, 1/3 of the Nb1–Nb3 pairs at 4.94 Å and 2/3 of the Hf–Hf pairs at 5.07 Å", "energy_meV_per_magnetic_atom": -6.8}, {"order": "parallel spins", "energy_meV_per_magnetic_atom": 0}]}, "structure": {"cell": {"a": 5.069, "c": 8.142}, "sites": [["Hf", "1a", 0, 0, 0], ["Nb", "1a", 0, 0, 0.3664], ["Nb", "1b", "1/3", "2/3", 0.5007], ["Nb", "1b", "1/3", "2/3", 0.859], ["Zn", "1c", "2/3", "1/3", 0.4313], ["Zn", "1c", "2/3", "1/3", 0.9304], ["Zn", "3d", 0.4941, 0.5059, 0.1853], ["Zn", "3d", 0.8386, 0.1614, 0.6784]], "relaxed_in": "r²SCAN", "starting_structure": "a calculated one from the Alexandria database"}, "ground_state": {"method": "r²SCAN", "program": "dft", "energy_above_hull_meV_per_atom": 15}, "notes_on_the_results": {"notes": ["By their coarse meshes of k-points, the list's energies can be several meV off.", "Spins are parallel out to 5.96 Å, and opposed in all of the Hf–Nb3 pairs at 7.58 Å and in none at 7.83 Å. That leaves out the Nb atoms with smaller moments. The spins form (001) layers 1.1 to 7.0 Å apart, two up and two down.", "This is the lowest state found from 17 collinear starts. The list's distances and energies, per magnetic atom, are from rougher runs with fewer k-points, on the structure relaxed from parallel spins. With the two compared states relaxed and with the full k-points, this state lies 11.9 meV per magnetic atom below parallel spins. The list leaves out further states, from +6.0 up. The atoms that count as magnetic here are all of the Hf and 1/3 of the Nb."]}}